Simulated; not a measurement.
{"formula": "NbS2", "space_group": "R-3m", "property": "band gap", "method": {"name": "HSE06, without phonons or spin–orbit coupling", "program": "dft", "known_error": "In our tests HSE06 closed several narrow gaps, of up to 0.3 eV, and an optical one of 0.75 eV. A zero can also be false where the real crystal has a lower symmetry."}, "notes": ["The calculation keeps the crystal's symmetry, so it could miss a gap that needs orbitals or charges to order, or atoms to pair.", "The remaining notes are on the crystal's structure and ground state.", "A crystal with this formula and space group has been made, but this one began from another, predicted structure, and needn't have the same arrangement of atoms."], "caution": "The crystal's structure or ground state is in some doubt; see the notes after the results.", "structure": {"cell": {"a": 3.374, "c": 36.021}, "sites": [["Nb", "6c", 0, 0, 0.0822], ["S", "6c", 0, 0, 0.2087], ["S", "6c", 0, 0, 0.3731]], "relaxed_in": "r²SCAN+rVV10", "starting_structure": "a calculated one from the Alexandria database"}, "values": {"band_gap_eV": 0.0}, "measured": ["Measured on NbS2 (phase not stated): band gap 0 eV (a metal, no gap).", "Measured on NbS2 (2H, P63/mmc): band gap 0 eV (a metal, no gap).", "Measured on NbS2 (P63/mmc): band gap 0 eV (a metal, no gap)."], "ground_state": {"method": "r²SCAN+rVV10", "program": "dft", "energy_above_hull_meV_per_atom": 46, "band_gap_eV": 0.0, "magnetic_order": "none"}, "notes_on_the_results": {"notes": ["The remaining notes are on the crystal's structure and ground state.", "The crystal lies 46 meV per atom above another structure of this formula, one from the Materials Project in space group P6_3/mmc."]}, "run_times": {"this_property": ["HSE06 single point with band energies (6 atoms, 128 k-points, bands at 4 k-points): 7 s on 16 vCPUs (AMD EPYC).", "HSE06 single point (6 atoms, 128 k-points): 8 s on 16 vCPUs (AMD EPYC).", "Together these used 4.0 vCPU-minutes."]}}